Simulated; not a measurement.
{"formula": "NdTa7O19", "space_group": "P-6c2", "property": "electronic permittivity and Born charges", "method": {"name": "HSE06 perturbation theory, with the ions held, on the structure from r²SCAN", "program": "our DFT code", "known_error": "In our tests of HSE06 on 19 crystals without moments, the electronic permittivity was typically 2% from the measured one, and at worst 35% too low, but no tested crystal had 4f in the core."}, "notes": ["The indices and the reflectance, at normal incidence, hold well below the gap and above the vibrations, and the polarisability is by Clausius and Mossotti's relation. A single permittivity is a mean over directions, and the single index and the reflectance follow from the mean electronic permittivity. The principal indices are listed lowest first, and the birefringence is their spread.", "Tensors have x along a and y in the plane of a and b, and a Born tensor is that of the atom at its site's listed position, with a row for each direction of the field. An element's sites are numbered in the structure's order.", "The structure's stability wasn't tested in HSE06.", "The values leave out spin–orbit coupling.", "The remaining notes are on the crystal's structure and ground state.", "Nd is calculated as trivalent, with its 4f electrons held in the core, so their moment and levels are left out. Its PAW file is pslibrary's, regenerated with an added f projector that was set by agreement with VASP.", "The gap in r²SCAN is usually too narrow, but the 4f levels that are left out, above all Pr's and Tb's, can really lie inside a wide gap, and make the real one narrower still.", "With spin–orbit coupling a gap in r²SCAN is usually too narrow, so it needn't be nearer the real one than the gap without.", "The ground state's values with spin–orbit coupling are our DFT code's without it, plus the changes that VASP finds in r²SCAN, since our DFT code can't add it with our PAW files that hold 4f electrons in the core."], "caution": "The crystal's structure or ground state is in some doubt; see the notes after the results.", "structure": {"cell": {"a": 6.232, "c": 19.981}, "sites": [["Nd", "2a", 0, 0, 0], ["Ta", "2c", "1/3", "2/3", 0], ["Ta", "12l", 0.0266, 0.3345, 0.1561], ["O", "4g", 0, 0, 0.1319], ["O", "4h", "1/3", "2/3", 0.1677], ["O", "6k", 0.0431, 0.2896, 0.25], ["O", "12l", 0.0976, 0.3855, 0.057], ["O", "12l", 0.4205, 0.0874, 0.6536]], "relaxed_in": "r²SCAN", "starting_structure": "a measured one from the Crystallography Open Database"}, "values": {"electronic_permittivity": 4.69, "refractive_index": 2.17, "principal_refractive_indices": [2.145, 2.145, 2.207], "birefringence": 0.062, "reflectance_below_the_gap": 0.136, "electronic_polarisability_Å3_per_formula_unit": 44.3, "electronic_permittivity_tensor": [[4.6, 0, 0], [0, 4.6, 0], [0, 0, 4.87]], "born_charges_e": [{"site": "Nd", "mean": 4.18, "tensor": [[3.93, 0, 0], [0, 3.93, 0], [0, 0, 4.7]]}, {"site": "Ta1", "mean": 7.2, "tensor": [[6.22, 0, 0], [0, 6.22, 0], [0, 0, 9.17]]}, {"site": "Ta2", "mean": 7.16, "tensor": [[6.67, 0.21, -0.53], [0.22, 7.39, -0.29], [0.1, -0.48, 7.43]]}, {"site": "O1", "mean": -2.79, "tensor": [[-3.25, 0.13, 0], [-0.13, -3.25, 0], [0, 0, -1.87]]}, {"site": "O2", "mean": -2.78, "tensor": [[-3.51, -0.27, 0], [0.27, -3.51, 0], [0, 0, -1.31]]}, {"site": "O3", "mean": -2.84, "tensor": [[-1.12, -0.07, 0], [0, -1.28, 0], [0, 0, -6.12]]}, {"site": "O4", "mean": -2.96, "tensor": [[-1.3, -0.3, 0.88], [-0.27, -3.03, 0.87], [0.89, 1.14, -4.55]]}, {"site": "O5", "mean": -2.83, "tensor": [[-4.32, 1.31, -0.1], [1.44, -3.09, -0.03], [0.06, -0.11, -1.07]]}]}, "ground_state": {"method": "r²SCAN", "program": "our DFT code", "energy_above_hull_meV_per_atom": 0, "magnetic_order_without_4f_moments": "none"}, "notes_on_the_results": {"notes": ["The remaining notes are on the crystal's structure and ground state.", "Learned potentials relaxed some other structures of this formula and put them higher, and DFT didn't calculate them, so one may still be lower.", "The ground state's band edges weren't searched for again with spin–orbit coupling, so its gap with that may be too wide."]}, "run_times": {"this_property": ["Our DFT code, HSE06 single point (54 atoms, 9 k-points): 4.0 min on 16 vCPUs (Intel Xeon).", "Our DFT code, HSE06 DFPT permittivity and Born charges with their ground state (54 atoms, 9 k-points): 12 min on 32 vCPUs (Intel Xeon).", "Together these used 7.3 vCPU-hours."]}}